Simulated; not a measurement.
{"formula": "Cs2AgNp3S8", "space_group": "P1", "property": "refractive index and optical absorption", "method": {"name": "r²SCAN+rVV10 by independent particles, moved to HSE06's gap, without excitons, local fields, phonons or spin–orbit coupling", "program": "dft", "known_error": "We have no test on magnets, and in our tests on 54 other crystals with direct gaps over 1.2 eV, it missed the refractive index measured below the gap by 3% on average."}, "notes": ["In a magnet one shift for all transitions is crude, and those within an ion's own shell, which colour many such crystals, are missing. With Np, spin–orbit coupling could lower the edge by anything from almost nothing to about 1.2 eV, and no value from this spectrum is corrected for that. If p, d or f levels of Np form a band edge, spin–orbit coupling mixes them, which can brighten a weak or forbidden transition, though not one that parity forbids, and can shrink the spread between polarisations. r²SCAN+rVV10 misplaces the f levels of Np, so the transitions from or to them are unreliable.", "Spin–orbit coupling, which is left out, splits a partly filled f shell, and may change the gap and this spectrum markedly.", "The onsets share the error of HSE06's gap. We have no test on such magnets, and in our tests on four magnetic dioxides of actinides HSE06 missed the measured gap by 0.3 eV on average.", "Coordinates of k are in the reciprocal axes of the conventional cell.", "The remaining notes are on the crystal's structure and ground state.", "A partly filled 5f shell has several states in r²SCAN, and a calculation can end in one that is up to 0.1 eV per atom above the lowest, with another gap and another ranking of the magnetic orders. An order of the 5f electrons can distort a crystal far more here than it really does: in our tests it strained a cubic one by 3.5%.", "The ground state's moments on neptunium are the spins alone, without the orbital moments that spin–orbit coupling brings. The real moments on neptunium, and their order, may be quite different, or they may vanish.", "r²SCAN puts the filled 5f levels of neptunium too high and the empty ones too low, so the real gap may be much wider than r²SCAN's.", "r²SCAN+rVV10 can choose the wrong magnetic order, or give one to a crystal that really has none."], "caution": "Some of these results are doubtful; see the notes after them.", "structure": {"cell": {"a": 7.867, "b": 7.933, "c": 8.473, "alpha": 102.9, "beta": 91.32, "gamma": 118.75}, "sites": [["Cs", "1a", 0, 0, 0], ["Cs", "1a", 0.3343, 0.6759, 0.0115], ["Ag", "1a", 0.4736, 0.9148, 0.5204], ["Np", "1a", 0.4178, 0.3434, 0.5028], ["Np", "1a", 0.9125, 0.838, 0.4931], ["Np", "1a", 0.9142, 0.3439, 0.5006], ["S", "1a", 0.0998, 0.7174, 0.6675], ["S", "1a", 0.112, 0.2303, 0.6781], ["S", "1a", 0.1957, 0.4246, 0.3264], ["S", "1a", 0.2235, 0.9575, 0.3341], ["S", "1a", 0.612, 0.7319, 0.6661], ["S", "1a", 0.649, 0.2831, 0.6928], ["S", "1a", 0.7143, 0.4491, 0.32], ["S", "1a", 0.7391, 0.9713, 0.3183]], "relaxed_in": "r²SCAN+rVV10", "starting_structure": "a calculated one from the Alexandria database"}, "values": {"refractive_index_at_long_wavelengths": 2.62, "electronic_permittivity": 6.85, "refractive_index_at_589_nm": 2.24, "refractive_index_at_589_nm_by_polarisation": {"at 49° from b": 2.18, "at 37° from a": 2.31, "at 39° from c": 2.27}, "birefringence_at_long_wavelengths": 0.654, "birefringence_at_589_nm": 0.134, "abbe_number": null, "onset_of_direct_absorption_at_1_per_μm_eV": 0.91, "onset_above_band_gap_eV": 0.05, "onset_of_direct_absorption_at_10_per_μm_eV": 1.22, "direct_absorption_at_589_nm_per_μm": 11, "efficiency_of_an_ideal_solar_cell_0.5_μm_thick_by_direct_absorption_percent": 27.3}, "ground_state": {"method": "r²SCAN+rVV10", "program": "dft", "energy_above_hull_meV_per_atom": 100, "magnetic_order": "ferromagnetic", "kind_of_order_is_decided_in_this_method": false}, "notes_on_the_results": {"notes": ["Every transition is moved up by 0.39 eV, which makes the least direct gap 0.90 eV, as in HSE06. The band gap in HSE06 is 0.86 eV, and without phonons nothing is absorbed between the two.", "The transition across r²SCAN+rVV10's least direct gap, at the zone-boundary point k = (0.5, −0.5, 0.5), is weak: its Kane energy 2|p|²/m is 0.07 eV, as a mean over polarisations. No transition at that point up to 3.0 eV higher has a mean Kane energy of 1 eV.", "Some polarisation reaches 1 per μm at 0.90 eV, and at 1.15 eV all of them do, a spread of 0.25 eV. The first polarisation lies at 16° from b and the last nearly perpendicular to the ab plane, 82° apart.", "Up to 8 eV, the mean ε₂, smoothed by 0.1 eV, has peaks of 3.9 at 1.2 eV, 4.0 at 3.9 eV and 4.4 at 4.8 eV.", "Light of 589 nm lies above the direct gap, so the index there is the real part of a complex one, which we haven't tested and which can change fast with the wavelength. The mean index rises by 0.0417 from 656 to 486 nm, for an Abbe number of 29.6, which doesn't count, since the crystal absorbs at or near those wavelengths.", "Sunlight (AM1.5G) offers 52.2 mA/cm² above the band gap of 0.86 eV, of which a film 500 nm thick on a mirror, with no reflection at its front, absorbs 51.8. With only the radiative loss of a perfect absorber with that gap, a film's efficiency would be 27.3%.", "The remaining notes are on the crystal's structure and ground state.", "The crystal's relaxation began in space group R3m with 14 atoms in the primitive cell, and didn't keep that symmetry.", "The magnetic order is undecided, since an order that lay near or below parallel spins in rougher runs has no final run on this structure."]}, "run_times": {"this_property": ["HSE06 single point with band energies, with its SCF unconverged (14 atoms, 18 k-points, bands at 12 k-points, spin-polarised): 2.2 min on 16 vCPUs (Intel Xeon).", "HSE06 single point with band energies, 2 runs (14 atoms, 18 k-points, bands at 12 k-points, spin-polarised): 36 min each on 16 vCPUs (Intel Xeon).", "PBEsol+U single point, 2 runs (14 atoms, 8 k-points, spin-polarised): 64 s to 9.0 min each on 4 vCPUs (Intel Xeon).", "PBEsol+U search for the lowest filling of the orbitals (14 atoms, 8 k-points, spin-polarised, light settings): 8.3 min on 4 vCPUs (Intel Xeon).", "r²SCAN+rVV10 single point with independent-particle optics, with its SCF unconverged (14 atoms, 100 k-points, 114 empty bands, spin-polarised): 7.3 min on 16 vCPUs (AMD EPYC).", "r²SCAN+rVV10 single point with independent-particle optics (14 atoms, 100 k-points, 114 empty bands, k·p interpolation between the k-points, spin-polarised): 45 min on 32 vCPUs (Intel Xeon).", "r²SCAN+rVV10 single point with independent-particle optics (14 atoms, 100 k-points, 1 k-point for the optics, 59 empty bands, spin-polarised): 46 min on 16 vCPUs (Intel Xeon).", "Together these used 59 vCPU-hours."]}}